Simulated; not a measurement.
{"formula": "La3NiPt8", "space_group": "Cm", "property": "relaxed structure and formation energy", "method": {"name": "r²SCAN", "program": "our DFT code", "known_error": "On magnetic metals in our tests, it missed measured formation enthalpies by 0.08 eV per atom and volumes by 2% on average. Its competing phases and elements may have used any of our builds. Put on one zero, their energies agreed within 0.13 meV per atom in nine of ten, but about one magnetic run in fifty ended in another state."}, "notes": ["A learned potential took the relaxation's first steps, and DFT finished it. No distortion of lower symmetry was looked for, except any that an order of spins or orbitals brings, so the crystal may be unstable against one.", "The values with spin–orbit coupling rest on a further run, with no atom moved and the spins started along c. All the others leave it out. In our tests on six compounds, our DFT code and VASP differed by 0.01 eV per atom on average in the coupling's effect on the formation energy.", "The hull is built from a list of measured and predicted phases of these elements, in the same method. Most of those were relaxed by a learned potential and then loosely by DFT, which in a few left the potential's cell as it was.", "In our tests the cohesive energies of 22 transition metals missed by 0.4 eV per atom on average, and a compound carries its elements' errors in proportion.", "The states at the Fermi level are averaged over about 0.1 eV.", "A label such as La1 counts that element's sites, in the structure's order.", "The formation energy is relative to double hcp La, ferromagnetic fcc Ni and fcc Pt.", "Our list of phases has no other structure of this formula, so none was compared.", "r²SCAN can give a metal moments that are too large, or that the real one lacks, and can choose the wrong order."], "caution": "Some of these results are doubtful; see the notes after them.", "values": {"formation_energy_eV_per_atom": -0.915, "energy_above_hull_meV_per_atom": 78, "cohesive_energy_eV_per_atom": 6.07, "band_gap_eV": 0.0, "states_at_fermi_level_per_eV_per_atom": 0.6, "unenhanced_sommerfeld_coefficient_mJ_per_K2_per_mol_of_atoms": 1.41, "density_g_per_cm3": 14.64, "volume_Å3_per_atom": 19.25, "magnetic_order": "antiferromagnetic", "kind_of_order_is_decided_in_this_method": false, "net_moment_μB_per_formula_unit": 0.0, "formation_energy_with_spin_orbit_eV_per_atom": -0.886, "band_gap_with_spin_orbit_eV": 0.0, "states_at_fermi_level_with_spin_orbit_per_eV_per_atom": 0.61, "dimensions_of_bonding": 3, "is_polar": true, "nearest_neighbours_Å": {"Ni–Pt": 2.66, "Pt–Pt": 2.66, "La–Pt": 2.98}, "neighbours": {"La1": "12 Pt at 2.98 to 3.36 Å, 3 Ni (2 at 3.05 and 1 at 3.47 Å) and 1 La at 3.48 Å", "La2": "12 Pt at 3.15 to 3.28 Å and 4 La (1 at 3.48, 2 at 3.49 and 1 at 3.56 Å)", "La3": "12 Pt at 3.01 to 3.64 Å, 3 La (2 at 3.49 and 1 at 3.56 Å) and 1 Ni at 3.55 Å", "Ni": "8 Pt (4 at 2.66 to 2.77 and 4 at 3.15 to 3.40 Å) and 4 La (2 at 3.05, 1 at 3.47 and 1 at 3.55 Å)", "Pt1": "6 Pt (1 at 2.66, 4 at 2.73 and 1 at 2.74 Å) and 4 La (2 at 3.03, 1 at 3.17 and 1 at 3.21 Å)", "Pt2": "6 Pt at 2.66 to 2.74 Å, 3 Ni (1 at 2.72 and 2 at 3.40 Å) and 3 La (2 at 3.13 and 1 at 3.28 Å)", "Pt3 and Pt5": "1 Ni at 2.66 to 2.77 Å, 6 Pt at 2.72 to 2.77 Å and 5 La at 3.15 to 3.64 Å [icosahedron]", "Pt4": "6 Pt at 2.72 to 2.77 Å and 6 La at 3.17 to 3.31 Å [icosahedron]", "Pt6": "6 Pt at 2.70 to 2.80 Å, 4 La at 2.98 to 3.28 Å and 1 Ni at 3.15 Å"}, "lowest_mixture_of_other_formulas": [{"formula": "La7Pt16", "space_group": "I-42m", "share_of_atoms": 0.605, "formation_energy_eV_per_atom": -1.148, "structure_is_by_analogy": true}, {"formula": "LaNiPt4", "space_group": "P6/mmm", "share_of_atoms": 0.289, "formation_energy_eV_per_atom": -0.775, "structure_is_by_analogy": true}, {"formula": "LaNi2Pt3", "space_group": "P6/mmm", "share_of_atoms": 0.105, "formation_energy_eV_per_atom": -0.709, "structure_is_from": "OQMD"}], "energy_above_that_mixture_meV_per_atom": 78}, "structure": {"cell": {"a": 9.427, "b": 5.492, "c": 9.511, "beta": 110.26}, "sites": [["La", "2a", 0, 0, 0], ["La", "2a", 0.1375, 0, 0.3904], ["La", "2a", 0.5384, 0, 0.564], ["Ni", "2a", 0.6189, 0, 0.9575], ["Pt", "2a", 0.0883, 0, 0.7076], ["Pt", "2a", 0.3305, 0, 0.9564], ["Pt", "2a", 0.5715, 0, 0.2177], ["Pt", "2a", 0.8318, 0, 0.4587], ["Pt", "4b", 0.3157, 0.2516, 0.2001], ["Pt", "4b", 0.3407, 0.2455, 0.7111]], "relaxed_in": "r²SCAN", "before_relaxation": {"source": "a calculated one from the Alexandria database", "space_group": "R3m", "cell": {"a": 5.495, "c": 26.982}, "sites": [["La", "3a", 0, 0, 0], ["La", "3a", 0, 0, 0.1307], ["La", "3a", 0, 0, 0.5231], ["Ni", "3a", 0, 0, 0.6568], ["Pt", "3a", 0, 0, 0.3195], ["Pt", "3a", 0, 0, 0.8206], ["Pt", "9b", 0.1666, 0.8334, 0.4033], ["Pt", "9b", 0.168, 0.832, 0.9039]]}}, "notes_on_the_results": {"notes": ["The crystal's relaxation began in space group R3m with 12 atoms in the primitive cell, and didn't keep that symmetry.", "The magnetic order is undecided, since the lowest states are too close to rank with confidence."]}, "run_times": {"relaxation_and_ground_state": ["The learned potential PET-OMat, first guess at the structure, which DFT may not use (12 atoms): 10 s on 4 vCPUs (AMD EPYC).", "Our DFT code, r²SCAN single point, 4 runs (12 atoms): from 28 s (196 k-points, light settings) to 55 s (196 k-points, spin-polarised, light settings) on 4 vCPUs (Intel Xeon), summing to 2.8 min.", "Our DFT code, r²SCAN single point, 7 runs (spin-polarised): from 27 s (12 atoms, 500 k-points) to 7.2 min (24 atoms, 224 k-points) on 16 vCPUs, summing to 18 min.", "Our DFT code, r²SCAN relaxation, 2 runs (spin-polarised): 18 s (12 atoms, 196 k-points, 5 steps) and 11 min (24 atoms, 96 k-points, 9 steps) on 16 vCPUs.", "Our DFT code, r²SCAN single point with band energies (24 atoms, 224 k-points, bands at 134 k-points, spin-polarised): 7.4 min on 16 vCPUs (Intel Xeon).", "Our DFT code, r²SCAN single point with density of states (24 atoms, 48 k-points, 384-point k-mesh for the density of states, spin-polarised): 3.7 min on 16 vCPUs (Intel Xeon).", "Our DFT code, r²SCAN+SOC single point with density of states (24 atoms, 48 k-points, 384-point k-mesh for the density of states): 11 min on 16 vCPUs (Intel Xeon).", "Together these used 14 vCPU-hours."]}}